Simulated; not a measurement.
{"property": "energy of a planar fault", "host": "SiC", "host_structure": "6H", "fault": "single Shockley stacking fault (4,2) on (0 0 0 1)", "condition": "2×10²⁰ free holes per cm³", "series": ["The single Shockley stacking fault (4,2) on (0 0 0 1) in 6H-SiC, by free carriers"], "definition": "The energy is the excess over the perfect crystal, for each unit of the fault's area. The fault's numbers are Zhdanov's, counted towards the Si face. The carriers have a uniform background of opposite charge in place of dopants, in the neutral crystal's lattice. The smearing weakens their binding, and a deep level can draw only on the carriers of this short cell.", "method": "r²SCAN, with plane waves and PAW, in a periodic cell of 36 atoms with no vacuum, and one fault in its 45 Å. The stacking defines the structure, so none was searched for. The atoms and the cell relaxed along the normal, keeping the threefold symmetry. The plane waves faded out smoothly about a cutoff of 390 eV, with Gaussian smearing of 0.1 eV, and energies are taken to zero width. It was relaxed on 17×17×1 (generalised) k-points, and its energy is on 33×33×3 (generalised). The DFT code's search for lower electronic states ran on each final structure, and included magnetic ones. HSE06, PBEsol and LDA repeated it as single points on r²SCAN's structures, at 390, 390 and 390 eV. The structures were scaled by 1.000 for PBEsol and 0.994 for LDA, which brings the pure host to that functional's own volume. HSE06 took the coarser mesh, and its energies add r²SCAN's change from that to the finer one. There is no spin–orbit coupling, and no vibration or temperature. Neighbours are listed out to 2.30 Å, or to 1.22 times the nearest one's distance if that is more.", "known_errors": "Against measured intrinsic, I2 and single Shockley faults in 20 semiconductors, the median error was 10% (6 mJ/m²) in r²SCAN, 11% in HSE06, 18% in PBEsol and 29% in LDA. r²SCAN missed by a factor of 1.7 to 4.6 in ZnO, where it was low, and in GaN, InN, BeO, ZnS and ZnSe, where it was high. Other stackings' energies weren't checked. Cells half as long again moved 14 faults' energies by 1.2 mJ/m² (0.5%) on average, and at most by 9 (2.5%). The effect of strain or of carriers hasn't been checked against measurements.", "fault_energy_mJ_per_m2": {"r2SCAN": 2.1, "HSE06": 1.9, "PBEsol": 2.9, "LDA": 2.8}, "agreement": "A method is within 2 of zero, so the sign is unsure. They span 1, or 41% of their mean size.", "at_the_fault_r2SCAN": {"energy_for_each_cell_of_the_plane_meV": 1.1, "area_of_that_cell_ang2": 8.21, "on_the_coarser_mesh_mJ_per_m2": 1.9, "expansion_along_the_normal_ang": 0.0, "layers_by_cubic_or_hexagonal_stacking": "hcchcchccchchcchcc", "nearest_inequivalent_atoms": [{"element": "C", "height_ang": -4.09, "stacking": "cubic", "neighbours_ang": "4 Si at 1.885", "bader_charge_e": -2.89}, {"element": "Si", "height_ang": -3.47, "stacking": "cubic", "neighbours_ang": "4 C at 1.886", "bader_charge_e": 2.89}, {"element": "C", "height_ang": -1.58, "stacking": "cubic", "neighbours_ang": "4 Si at 1.886", "bader_charge_e": -2.89}, {"element": "Si", "height_ang": -0.95, "stacking": "cubic", "neighbours_ang": "4 C at 1.886", "bader_charge_e": 2.89}, {"element": "C", "height_ang": 0.94, "stacking": "cubic", "neighbours_ang": "4 Si at 1.886", "bader_charge_e": -2.89}, {"element": "Si", "height_ang": 1.57, "stacking": "hexagonal", "neighbours_ang": "3 C at 1.886, 1 C at 1.894", "bader_charge_e": 2.89}, {"element": "C", "height_ang": 3.46, "stacking": "hexagonal", "neighbours_ang": "3 Si at 1.884, 1 Si at 1.894", "bader_charge_e": -2.88}, {"element": "Si", "height_ang": 4.09, "stacking": "cubic", "neighbours_ang": "4 C at 1.885", "bader_charge_e": 2.9}]}, "perfect_crystal_r2SCAN": {"space_group": "P6_3mc (186)", "unstrained_cell_to_which_the_indices_refer": {"a_ang": 3.079, "b_ang": 3.079, "c_ang": 15.107, "alpha": 90.0, "beta": 90.0, "gamma": 120.0}, "bulk_modulus_at_fixed_shape_and_sites_GPa": 227, "unstrained_gap_eV": 2.4, "atoms": [{"element": "C", "neighbours_ang": "3 Si at 1.884, 1 Si at 1.893", "bader_charge_e": -2.88}, {"element": "Si", "neighbours_ang": "4 C at 1.885", "bader_charge_e": 2.9}, {"element": "C", "neighbours_ang": "4 Si at 1.886", "bader_charge_e": -2.89}, {"element": "Si", "neighbours_ang": "3 C at 1.886, 1 C at 1.893", "bader_charge_e": 2.89}]}, "structure_r2SCAN": {"space_group": "R3m (160)", "cell_ang": [[3.079, 0.0, 0.0], [1.539, 2.666, 0.0], [-1.539, -0.889, 45.32]], "atoms_ang": ["Si 0.000 0.000 0.001", "C 0.000 0.000 1.894", "Si 1.539 0.889 2.520", "C 1.539 0.889 4.407", "Si 3.079 1.777 5.035", "C 3.079 1.777 6.922", "Si 0.000 0.000 7.554", "C 0.000 0.000 9.447", "Si 3.079 1.777 10.073", "C 3.079 1.777 11.961", "Si 1.539 0.889 12.588", "C 1.539 0.889 14.476", "Si 0.000 0.000 15.108", "C 0.000 0.000 17.001", "Si 1.539 0.889 17.627", "C 1.539 0.889 19.514", "Si 3.079 1.777 20.142", "C 3.079 1.777 22.030", "Si 0.000 0.000 22.657", "C 0.000 0.000 24.545", "Si 1.539 0.889 25.176", "C 1.539 0.889 27.070", "Si 0.000 0.000 27.694", "C 0.000 0.000 29.582", "Si 3.079 1.777 30.214", "C 3.079 1.777 32.108", "Si 0.000 0.000 32.733", "C 0.000 0.000 34.621", "Si 1.539 0.889 35.248", "C 1.539 0.889 37.136", "Si 3.079 1.777 37.768", "C 3.079 1.777 39.661", "Si 1.539 0.889 40.287", "C 1.539 0.889 42.175", "Si 0.000 0.000 42.802", "C 0.000 0.000 44.689"]}, "run_times": ["r²SCAN relaxation of the perfect crystal, in the DFT code (12 atoms): 18 s on 8 vCPUs (AMD EPYC).", "r²SCAN relaxation of a fault, with single points of it and of the perfect crystal, in the DFT code (36 atoms): 399 s on 16 vCPUs (Intel Xeon 6975P-C).", "HSE06 single points on r²SCAN's structures, in the DFT code (36 atoms): 476 s on 16 vCPUs (Intel Xeon).", "PBEsol search for the perfect crystal's volume, in the DFT code (12 atoms): 4 s on 8 vCPUs (AMD EPYC).", "PBEsol single points on r²SCAN's structures, in the DFT code (36 atoms): 264 s on 16 vCPUs (Intel Xeon 6975P-C).", "LDA search for the perfect crystal's volume, in the DFT code (12 atoms): 7 s on 8 vCPUs (AMD EPYC).", "LDA single points on r²SCAN's structures, in the DFT code (36 atoms): 432 s on 16 vCPUs (Intel Xeon)."]}